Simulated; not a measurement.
{"formula": "La4BiTeSe2", "space_group": "P2/m", "property": "plasma frequency and Fermi velocity", "method": {"name": "r²SCAN+rVV10", "program": "The DFT code and BoltzTraP2 26.3.1", "known_error": "In our tests on 28 metals, its plasma frequencies missed the measured ones by 13% in the median and were mostly too high, most of all in the magnets Fe and FeSn, at 1.7 and 2.6 times the measured."}, "notes": ["BoltzTraP2 interpolated the bands from 1743 irreducible k-points. The sums over the Fermi surface are at 300 K, without spin–orbit coupling. The plasma frequency is Drude's, unscreened. All electrons are taken to have one mean free path λ, which isn't calculated. Correlations that make electrons heavier are left out."], "values": {"plasma_frequency_eV": 2.9, "rms_fermi_velocity_1e5_m_per_s": 4.75, "resistivity_times_mean_free_path_1e-16_ohm_m2": 29.0, "lowest_plasma_frequency_eV": 2.61, "highest_plasma_frequency_eV": 3.13, "resistivity_times_mean_free_path_along_best_axis_1e-16_ohm_m2": 25.2, "resistivity_times_mean_free_path_along_worst_axis_1e-16_ohm_m2": 34.9}, "structure": {"cell": {"a": 7.707, "b": 4.451, "c": 7.77, "beta": 109.27}, "sites": [["La", "2m", 0.2413, 0, 0.7264], ["La", "2n", 0.2572, 0.5, 0.2728], ["Bi", "1a", 0, 0, 0], ["Te", "1e", 0.5, 0.5, 0], ["Se", "1f", 0, 0.5, 0.5], ["Se", "1g", 0.5, 0, 0.5]], "relaxed_in": "r²SCAN+rVV10", "starting_structure": "a calculated one from the Alexandria database"}, "ground_state": {"method": "r²SCAN+rVV10", "program": "dft", "energy_above_hull_meV_per_atom": 20, "magnetic_order": "none"}, "notes_on_the_results": {"notes": ["The plasma frequency is 3.13 eV at 2° from a, 2.94 along b and 2.61 at 2° from the normal to the ab plane, with a root mean square of 2.90. On their own k-mesh, these sums have 0.45 states per eV and atom at the Fermi level.", "The resistivity times λ is 25.2 × 10⁻¹⁶ Ω m² at 4° from a, 28.6 along b and 34.9 at 4° from the normal to the ab plane, with a harmonic mean of 29.0."]}, "run_times": {"this_property": ["r²SCAN+rVV10 single point with band energies, 7 runs (8 atoms, 200 k-points): from 12 s (bands at 91 k-points) to 58 s (bands at 1,743 k-points) on 16 vCPUs (AMD EPYC), summing to 3.1 min.", "BoltzTraP2, band interpolation and Boltzmann transport, 4 runs (8 atoms): from 3 s (4 bands, 91 irreducible k-points) to 11 s (5 bands, 1,743 irreducible k-points) on 4 vCPUs (AMD EPYC), summing to 21 s.", "Together these used 51 vCPU-minutes."]}}